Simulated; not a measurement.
{"formula": "Na2ZrSe3", "space_group": "C2/m", "property": "orbital make-up of the electronic states", "method": {"name": "r²SCAN, with Löwdin's projections of the states", "program": "our DFT code", "known_error": "In our tests on 61 crystals, our DFT code and VASP agreed within 0.05 eV on a centre and 1 point on a share nine times in ten, but another choice of orbitals often changes a share by 10 to 60% of itself, and typically moves a centre by 0.1 eV, or by 0.3 for an early metal's d and 0.7 for a metal's p."}, "notes": ["Our DFT code projects the states on free atoms' orbitals, made orthogonal by Löwdin's method, and our own script averages over energy, so counts and shares are approximate.", "A shell's centre is the mean energy of the middle 80% of its filled states, over all its element's atoms, and its marks are the means around their 10% and 90% points. Its count includes its share of the bonds, so a formally empty shell has one too.", "Energies are from the valence-band top, and states are counted down to −17 eV. A shell may have gaps between its marks, so its centre is a mean and needn't be a level. Weight in a distant band can pull a mark far out, and the centre too.", "The shares of the highest filled and the lowest empty state are means over any states that are degenerate with them. Those within 0.3 eV can differ, since a flatter band nearby can outweigh that state.", "The rest of the states lies in shells that aren't named, such as most elements' outer s, or in no orbital, as between the atoms. Most metals' empty p shells aren't projected on, so their neighbours' counts and shares take in part of that weight.", "These states are calculated without spin–orbit coupling, which would split Se 4p.", "The remaining notes are on the crystal's structure and ground state.", "The gap in r²SCAN is typically 20 to 30% too narrow, by our tests."], "structure": {"cell": {"a": 6.955, "b": 12.061, "c": 7.247, "beta": 108.88}, "sites": [["Na", "2a", 0, 0, 0], ["Na", "2d", 0, 0.5, 0.5], ["Na", "4g", 0, 0.3425, 0], ["Zr", "4h", 0, 0.1686, 0.5], ["Se", "4i", 0.2157, 0, 0.7238], ["Se", "8j", 0.244, 0.1801, 0.2747]], "relaxed_in": "r²SCAN", "starting_structure": "a measured one from the Crystallography Open Database"}, "values": {"filled_shells": {"Zr 4d": {"electrons_per_atom": 2.6, "centre_eV": null, "lower_mark_eV": null, "upper_mark_eV": -1.3}, "Se 4p": {"electrons_per_atom": 4.9, "centre_eV": -1.87, "lower_mark_eV": -3.3, "upper_mark_eV": -0.6}}, "shares_within_0.3_eV_of_the_valence_band_top_percent": {"Se 4p": 96, "Zr 4d": 2, "the rest": 2}, "shares_within_0.3_eV_of_the_conduction_band_bottom_percent": {"Zr 4d": 77, "Se 4p": 13, "the rest": 10}, "shares_of_the_highest_filled_state_percent": {"Se 4p": 98, "Zr 4d": 1, "the rest": 1}, "shares_of_the_lowest_empty_state_percent": {"Zr 4d": 75, "Se 4p": 10, "the rest": 16}}, "ground_state": {"method": "r²SCAN", "program": "our DFT code", "energy_above_hull_meV_per_atom": 0, "magnetic_order": "none"}, "notes_on_the_results": {"notes": ["Part of Zr 4d lies far down, among the s bands, which pull its lower mark down to −8.4 eV, and can pull its centre too, which comes out at −2.69 eV, so neither is given as a value."]}, "run_times": {"this_property": ["Our DFT code, r²SCAN single point with density of states (12 atoms, 100 k-points, 800-point k-mesh for the density of states): 34 s on 16 vCPUs (AMD EPYC)."]}}